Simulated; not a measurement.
{"material": "amorphous C₄₆H₃₂Si₁₂B₁₀ at 2.359 g/cm³", "nominal_atomic_percent": {"B": 10.0, "C": 46.0, "H": 32.0, "Si": 12.0}, "how_its_cells_were_made": "Learned potentials (NEPs) cooled 6 melts of about 129 atoms (starting temperature 3800 to 4000 K) at 8.5 to 560 K/ps, at the stated density. Of several coolings of each, the amorphous one of lowest energy was annealed by the learned potential PET-MAD. The amorphous ones were 6 from the NEP fitted to PBEsol. VASP, in r²SCAN+rVV10 without spin, then relaxed each glass's atoms at 0 K. Springs hindered gas molecules from forming while it was hot. The density is an input. So fast a quench leaves far more dangling bonds than a real film has, and the composition may really crystallise or unmix.", "cells": 6, "density": {"method": "It's an input.", "g_per_cm3": 2.36}, "pressure": {"method": "The static pressure at that density, in r²SCAN+rVV10 by our DFT code.", "known_error": "It was within 1.5 GPa of VASP's in 19 films. It depends on the quench, and isn't a prediction of a deposited film's stress.", "gpa": 9.2}, "thermal_conductivity": {"method": "Calculated by the harmonic theory of Allen and Feldman, in r²SCAN+rVV10 without spin, by our plane-wave PAW DFT code. That relaxed each cell's atoms again at its volume, to 0.003 eV/Å, and found its force constants by perturbation theory, at 500 eV and the k-point (¼, ¼, ¼). They were interpolated to 4×4×4 wavevectors, with the long-ranged forces of the Born charges. Those forces are left out in cells 3 and 6, where the filled and empty levels at that k-point, which may be a defect's, lie within 0.5 eV, and the levels there are smeared by 0.05 eV. A mode's diffusivity sums its couplings to the others by the heat flux, and we gave that sum's delta function a Gaussian's standard deviation of 2.2 meV, which is four spacings of the lower half of the modes. The modes have Bose–Einstein statistics, and the structure is frozen at every temperature. Anharmonicity, the long free paths of sound waves, any electrons' heat and a film's interfaces are left out.", "known_error": "It failed its check, and can read far too low. For 17 films of silicon nitride, silicon and carbon at room temperature, it gave a median 0.7 of the measured value, and 0.4 to 1.0 for eight in ten. It told them apart no better than one constant does. Hydrogenated silicon came out at a third of the measured value, and a bulk diamond-like carbon at under a tenth. Three carbon films read 0.8 to 1.5 at room temperature, and 0.4 to 0.9 at 100 K.", "numerical_tests": "In tests on ten networks' cells, more k-points moved the value at 300 K by 1% or less, and the Born charges' forces by up to 3%. Twice the atoms raised silicon's by 11%. VASP's force constants, with our own sum, agreed within about 1% in one cell.", "cautions": ["Some of these results are doubtful; see the notes after them."], "at_300_k_w_per_m_k": 1.04, "its_standard_error_over_the_cells": 0.02, "by_cell_at_300_k_w_per_m_k": {"1": 1.07, "2": 0.987, "3": 1.02, "4": 1.08, "5": 1.01, "6": 1.08}, "thermal_diffusivity_at_300_k_mm2_per_s": 0.495, "by_temperature_w_per_m_k": {"100 K": 0.381, "150 K": 0.609, "200 K": 0.791, "250 K": 0.932, "300 K": 1.04, "400 K": 1.19, "500 K": 1.28, "600 K": 1.34}, "notes_on_the_results": {"cautions": ["In every cell, halving or doubling the Gaussian changes the value at 100 K by 17 to 23%."]}}, "minimum_thermal_conductivity": {"method": "Cahill and Pohl's formula, for comparison, with the speeds of sound from Voigt's averages of VASP's r²SCAN+rVV10 elastic constants. For those a learned potential proposed how the ions follow a strain.", "known_error": "For 17 films, the value at 300 K was a median 0.75 of the measured one, and 0.55 to 1.5 for eight in ten. It told them apart no better than one constant does.", "longitudinal_and_transverse_speeds_km_per_s": [10.4, 5.97], "at_300_k_w_per_m_k": 1.9, "at_high_temperature_w_per_m_k": 3.3}, "thermodynamics": {"method": "Our harmonic sums over the same r²SCAN+rVV10 modes of our DFT code, at constant volume.", "known_error": "They weren't checked against measurements. They leave out anharmonicity, expansion, the glass transition and the configurational entropy.", "heat_capacity_j_per_g_k": {"100 K": 0.169, "150 K": 0.343, "200 K": 0.529, "250 K": 0.714, "300 K": 0.891, "400 K": 1.19, "500 K": 1.43, "600 K": 1.6}, "vibrational_entropy_at_300_k_j_per_k_and_mole_of_atoms": 6.0, "zero_point_energy_mev_per_atom": 190.0}, "vibrations": {"method": "Our sums over the same harmonic r²SCAN+rVV10 modes and Allen–Feldman diffusivities of our DFT code, with the cells pooled. A participation ratio is 1 where all atoms share a mode's energy equally.", "known_error": "They weren't checked against measurements. In four cells of various glasses, VASP's wavenumbers agreed within about 5 cm⁻¹ (root mean square). So small a cell describes the lowest band poorly, and overstates a localised mode's participation ratio.", "columns": ["per cent of the modes", "their mean diffusivity in mm²/s", "per cent of the conductivity at 300 K", "their mean participation ratio at Γ", "per cent of the infrared intensity at Γ, by the Born charges of cells 1, 2, 4 and 5"], "by_wavenumber_per_cm": {"0 to 200": [3.8, 1.385, 27.9, 0.29, 1.0], "200 to 400": [13.8, 0.636, 40.7, 0.31, 5.0], "400 to 600": [13.3, 0.402, 19.0, 0.34, 9.2], "600 to 800": [14.4, 0.24, 8.1, 0.32, 17.5], "800 to 1000": [15.2, 0.14, 3.1, 0.24, 24.7], "1000 to 1200": [14.8, 0.078, 1.0, 0.18, 18.6], "1200 to 1400": [10.4, 0.039, 0.2, 0.09, 12.9], "1400 to 1600": [3.5, 0.013, 0.0, 0.04, 2.8], "1600 to 1800": [0.1, 0.0, 0.0, 0.02, 0.0], "2000 to 2200": [0.2, 0.001, 0.0, 0.01, 1.6], "2200 to 2400": [0.3, 0.0, 0.0, 0.01, 0.4], "2400 to 2600": [0.3, 0.002, 0.0, 0.01, 0.5], "2600 to 2800": [0.1, 0.002, 0.0, 0.01, 0.8], "2800 to 3000": [2.2, 0.002, 0.0, 0.01, 2.0], "3000 to 3200": [6.3, 0.002, 0.0, 0.01, 2.1], "3200 to 3400": [1.3, 0.001, 0.0, 0.01, 0.2]}}, "dielectric_response": {"method": "Perturbation theory in r²SCAN+rVV10 by our DFT code, on a shifted 2×2×2 mesh, with the ions' part from the harmonic modes at Γ. One soft mode can dominate that part in a cell, so these are medians over cells 1, 2, 4 and 5.", "known_error": "These weren't checked against measurements, and defect levels in a quenched cell's gap can inflate them. In 16 cells the electronic constant was a median 7% above that of a method in VASP, and the static one 11%.", "electronic_dielectric_constant": 6.9, "static_dielectric_constant": 9.42, "mean_born_charges_e": {"B": 1.17, "C": -0.85, "H": -0.03, "Si": 2.34}}, "run_times": ["r²SCAN+rVV10 relaxation, perturbation theory with a field and Allen–Feldman sums in our DFT code, 4 runs (128 to 130 atoms): 534 to 687 s each on 16 vCPUs (AMD EPYC).", "r²SCAN+rVV10 relaxation, perturbation theory and Allen–Feldman sums in our DFT code, 2 runs (128 to 129 atoms): 465 to 554 s each on 16 vCPUs (AMD EPYC)."]}